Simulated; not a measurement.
{"film": "amorphous In–Ga–Zn oxide (In:Ga:Zn = 3:1:2)", "defect": "one added H", "series": "Added H atoms in amorphous In–Ga–Zn oxide (In:Ga:Zn = 3:1:2), from site to site", "method": "Plane-wave PAW DFT in our DFT code, at the one k-point (¼, ¼, ¼) and at the film's own fixed lattice. r²SCAN found the structures, with the middle of a smooth cutoff at 330 eV in the searches and then at 540 eV. HSE06, DD-PBE0 and HISS are single points at those structures, at 510 eV. DD-PBE0 has 1/ε∞ = 0.26 of exact exchange, by the film's calculated ε∞, and HISS is a double range-separated hybrid. An even number of electrons was relaxed without spin, and then tested for a lower magnetic state in r²SCAN, but in the hybrids only at saddles with a narrow gap. \"HSE06, relaxed\" is no single point, but has each structure converged again in HSE06. At each charge DFT relaxed starting structures about the site, and for a full shell that stayed there a learned potential proposed more. The lowest form at the site was taken, which needn't be the lowest in the cell. Where hops were searched, it then settled, step by step, into any lower minimum that it reaches with its electrons kept, either over less than 0.2 eV or, if that minimum is no hop away, by a way no higher than its lowest hop. Values are for the settled form unless they say otherwise. H was searched throughout one sphere, of radius 3.5 Å about an O, so its forms lie at different places. At +1 it's a hydroxyl. At −1 it was searched as H⁻ on metal, and separately as a hydroxyl beside two electrons that metals trap within 4.2 Å of the H, and a level takes the lower of those in each method unless it says otherwise. That second search mostly began by drawing two metals together as the O between them made way. It had no learned potential, hops or settling, so how fast its form arises is unknown, and charge 0 wasn't started from it. A hop moves an O or H by over 1.5 Å to another site, or changes what an H is bonded to. It keeps any trapped electrons at every minimum and saddle on its way, and in r²SCAN has a barrier back of at least 0.15 eV. Its barrier is r²SCAN's highest saddle over the start, with no zero-point energy or correction for images. Where it has several, those within 0.1 eV of that one were tested too, and some lower ones, as where its prefactor is large. Its rate adds the waiting time over any of them that lengthens the wait by a quarter or more in some method. An untested one may still be the slowest. A rate is along that one way, and counts no time in any minimum but the start. A hop's end may fall further. A single hop may be undone, so these aren't the activation energies of diffusion. Climbing-image nudged elastic bands (NEBs) ran towards the likeliest neighbouring minima. A saddle was sought at each hump, and any that converged was relaxed down both sides, until saddles, or NEBs with no hump, joined the two ends, or a few rounds had run. The lowest hops found are given, with each sort of end in turn. Rates are from harmonic transition-state theory with quantum modes and no thermal expansion, times Skodje and Truhlar's tunnelling factor for a parabolic barrier. A prefactor is one saddle's rate divided by exp(−barrier/kT), so it includes the zero-point energy, which the barrier leaves out. Every method's rate has r²SCAN's prefactor, in which any other mode within 15 cm⁻¹ of zero counts as 15. The modes are the whole cell's, at the lower cutoff. Structures and charges are r²SCAN's. In, Ga and Zn count as bonded to O within 2.65, 2.35 and 2.5 Å, and to H within 2.45, 2.2 and 2.25. A bond to O is broken or made if it passes that by 0.15 Å on both sides. Coordinates are in Å from the O, the vacant site, the H or the middle of two H.", "film's_making": "The film is modelled by 7 cubic, periodic and stoichiometric cells of 168 atoms, with no surface and no hydrogen of their own. A learned potential cooled each from a melt, at 10 K/ps from 1,900 to 700 K, at no pressure. 1 more of this film's cells was dropped for beginning to crystallise. r²SCAN relaxed the cells to zero pressure, though a cube keeps a shear stress of about 1 GPa, and aged them: it put a vacancy (neutral, and +2) or a proton at each O, or a hydride beside each metal atom, relaxed, undid that and relaxed again, and kept any form that was over 0.04 eV lower with no O–O or metal–metal bond. A wider search can still find lower ones. A sputtered or ALD film isn't made so, and its structure may differ.", "known_errors": "At 34 sites r²SCAN's search was repeated with twice the effort and another seed. Of their 50 lowest barriers, 37 stayed within 0.05 eV. The rest moved by a median of 24%, and three several-fold, mostly as the defect began in another form. At the full cutoff and with opposite finite differences, 12 hops' r²SCAN prefactors moved by 0.08 of a decade (root mean square; 20%), but the harmonic approximation itself wasn't tested. Converged again in cells eight times as large, in r²SCAN at the lower cutoff, 61 barriers moved by 0.10 eV (root mean square; 12% of their mean), and most where the defect rearranges the film widely. Nine more had saddles whose filled level lay over r²SCAN's conduction edge or within 0.3 eV of it, and at least four of those ionised. Even with their electrons kept at the defect, the nine fell by 25% on average (17% in HSE06 at those structures), and two by over 75%. At the same structures, 31 r²SCAN barriers differed in VASP by 0.05 eV (root mean square; 6%). Against the RPA at the same structures, 36 barriers of defects with H were on average 12% lower in r²SCAN, and 7 to 8% in HSE06 and DD-PBE0, while HISS's scattered by 12%. For 24 of bare vacancies, the root mean square difference was 5% in HSE06 and DD-PBE0, 10% in r²SCAN and 14% in HISS. ", "lab_check": "We found no measurement of single hops in a film, or of H⁻'s, so only H⁺'s long-range diffusion was tested. For H⁺ in crystalline In₂O₃, HSE06's diffusivity at 450 °C was 6 times the measured one, within our bar of 30 times, but its activation energy was 44% (0.21 eV) too high, which misses our bar of 25%. In amorphous InGaZnO₄, HSE06's diffusivity (a geometric mean of eight cells) was off from four measured ones by a factor of 12 (from the logarithms' root mean square), within the bar of 30, being about 12 times too low at 100 °C and 19 times too high at 400. Its activation energy was 54% (0.44 eV) over the slope through those four, which misses the bar of 25%, and the other methods' were 46 to 68% over. The search was widened after the first comparison, in which HSE06 had a factor of 14 and 61%. The four are from one study, by way of a later paper's figure, of films rich in H whose ratio we took to be 1:1:1, and don't lie on one line: deuterium's slope up to 200 °C is 0.89 eV, and H's from 300 °C is 1.29. In crystalline ZnO, where we set no bar as measured slopes disagree, HSE06's diffusivity at 300 °C was about 85 times two measured ones, which traps may lower. Models of films' anneals and transistors' drift that were built on like calculations have missed their tests against measurements.", "cell": {"atoms": "In36 Ga12 Zn24 O96", "side_Å": 12.89, "film's_density_g/cm³": 6.19}, "site": "cell 7, site 103, an O that was chosen at random, apart from its cell's others", "charges": [{"charge": "+1", "start": {"hydrogen_is": "a hydroxyl", "hydrogen": [{"nearest_O_Å": 0.971, "next_O_Å": 2.1, "between_those_O_Å": 2.86, "nearest_O's_metals": "Zn at 2.00 Å (4 O), In at 2.21 Å (5 O), In at 2.27 Å (6 O)", "Bader_charge_e": 0.58}]}, "search": "20 relaxations at neighbouring places, 30 NEBs and 39 saddles", "hops": [{"hop": "the proton moves to another O", "saddles_on_the_way": 1, "H_moves_Å": [1.76], "film's_change": {"furthest_move": "In by 0.63 Å", "move_over_0.5_Å": "1 In, 1 Zn and 1 O", "bonds_broken": "1 In–O", "bonds_made": "1 In–O and 1 Zn–O"}, "saddle": {"its_unstable_mode_moves_most": "H", "hydrogen": [{"nearest_O_Å": 1.197, "next_O_Å": 1.27, "between_those_O_Å": 2.46, "nearest_O's_metals": "Zn at 2.01 Å (4 O), In at 2.10 Å (5 O), In at 2.20 Å (6 O)", "Bader_charge_e": 0.6}], "atoms_within_3.5_Å_of_the_moving_H_xyz": "H 0.00 0.00 0.00; O 0.68 0.72 0.67; O -0.78 -0.60 -0.80; Zn 1.02 -1.26 -1.29; In -0.86 2.13 0.51; O 1.08 -2.28 0.41; Zn 0.32 0.37 2.62; O 2.08 0.36 -1.70; O -0.96 -1.09 2.34; Ga -2.54 -0.60 1.43; O -1.09 2.26 -1.65; In -1.58 0.34 -2.55; In 2.65 1.45 0.04; O -2.55 1.22 1.24", "imaginary_wavenumber_cm⁻¹": 978}, "end": {"hydrogen_is": "a hydroxyl", "hydrogen": [{"nearest_O_Å": 0.989, "next_O_Å": 1.89, "between_those_O_Å": 2.88, "nearest_O's_metals": "In at 2.17 Å (5 O), In at 2.21 Å (6 O), Zn at 2.21 Å (5 O)", "Bader_charge_e": 0.61}]}, "end_over_the_start_eV": {"r²SCAN": -0.24, "HSE06": -0.1, "DD-PBE0": -0.09, "HISS": 0.06, "HSE06, relaxed": -0.1}, "barrier_eV": {"r²SCAN": 0.29, "HSE06": 0.32, "DD-PBE0": 0.33, "HISS": 0.41, "HSE06, relaxed": 0.32}, "barrier's_range_across_methods": {"eV": 0.12, "percent_of_their_mean": 36}, "zero-point_change_eV": -0.12, "rates": {"100 °C": {"prefactor_THz": 210.0, "log10_of_the_rate_per_second": {"r²SCAN": 10.4, "HSE06": 10.0, "DD-PBE0": 9.8, "HISS": 8.8, "HSE06, relaxed": 9.9}, "range_in_decades": 1.6, "H's_rate_over_D's": 4.9}, "250 °C": {"prefactor_THz": 55.0, "log10_of_the_rate_per_second": {"r²SCAN": 11.0, "HSE06": 10.7, "DD-PBE0": 10.6, "HISS": 9.8, "HSE06, relaxed": 10.6}, "range_in_decades": 1.2, "H's_rate_over_D's": 3.1}, "400 °C": {"prefactor_THz": 28.0, "log10_of_the_rate_per_second": {"r²SCAN": 11.3, "HSE06": 11.1, "DD-PBE0": 11.0, "HISS": 10.4, "HSE06, relaxed": 11.0}, "range_in_decades": 0.9, "H's_rate_over_D's": 2.4}}}, {"hop": "the proton moves to another O", "saddles_on_the_way": 1, "H_moves_Å": [1.33], "film's_change": {"furthest_move": "O by 0.74 Å", "move_over_0.5_Å": "1 O", "bonds_broken": "2 In–O", "bonds_made": "1 In–O and 1 Zn–O"}, "saddle": {"its_unstable_mode_moves_most": "H", "hydrogen": [{"nearest_O_Å": 1.223, "next_O_Å": 1.25, "between_those_O_Å": 2.45, "nearest_O's_metals": "Ga at 1.89 Å (4 O), Zn at 2.08 Å (5 O), In at 2.25 Å (6 O)", "Bader_charge_e": 0.61}], "atoms_within_3.5_Å_of_the_moving_H_xyz": "H 0.00 0.00 0.00; O -0.16 -0.14 1.20; O -0.12 0.09 -1.24; Ga -1.96 0.34 0.93; O 1.87 -1.44 -0.06; Zn 1.77 -0.24 -1.62; O 1.70 1.79 0.44; In 0.54 -2.27 1.42; O -2.63 -0.55 -0.52; Zn 0.98 1.25 2.24; In -1.26 -1.76 -1.79; In 0.02 2.87 0.01; O -1.80 2.16 0.72; O -0.77 -2.97 -0.18; In -0.81 1.16 -2.99", "imaginary_wavenumber_cm⁻¹": 1002}, "end": {"hydrogen_is": "a hydroxyl", "hydrogen": [{"nearest_O_Å": 0.984, "next_O_Å": 1.92, "between_those_O_Å": 2.64, "nearest_O's_metals": "Ga at 1.94 Å (4 O), Zn at 2.12 Å (5 O), In at 2.32 Å (6 O)", "Bader_charge_e": 0.63}]}, "end_over_the_start_eV": {"r²SCAN": 0.08, "HSE06": 0.17, "DD-PBE0": 0.17, "HISS": 0.29, "HSE06, relaxed": 0.15}, "barrier_eV": {"r²SCAN": 0.36, "HSE06": 0.43, "DD-PBE0": 0.44, "HISS": 0.6, "HSE06, relaxed": 0.42}, "barrier's_range_across_methods": {"eV": 0.24, "percent_of_their_mean": 53}, "zero-point_change_eV": -0.15, "rates": {"100 °C": {"prefactor_THz": 530.0, "log10_of_the_rate_per_second": {"r²SCAN": 9.9, "HSE06": 8.9, "DD-PBE0": 8.7, "HISS": 6.6, "HSE06, relaxed": 9.0}, "range_in_decades": 3.2, "H's_rate_over_D's": 4.8}, "250 °C": {"prefactor_THz": 130.0, "log10_of_the_rate_per_second": {"r²SCAN": 10.6, "HSE06": 10.0, "DD-PBE0": 9.8, "HISS": 8.3, "HSE06, relaxed": 10.0}, "range_in_decades": 2.3, "H's_rate_over_D's": 3.1}, "400 °C": {"prefactor_THz": 61.0, "log10_of_the_rate_per_second": {"r²SCAN": 11.1, "HSE06": 10.6, "DD-PBE0": 10.5, "HISS": 9.3, "HSE06, relaxed": 10.6}, "range_in_decades": 1.8, "H's_rate_over_D's": 2.4}}}, {"hop": "the proton moves to another O", "saddles_on_the_way": 1, "H_moves_Å": [1.95], "film's_change": {"furthest_move": "In by 0.66 Å", "move_over_0.5_Å": "1 In", "bonds_broken": "1 In–O", "bonds_made": "2 In–O"}, "saddle": {"its_unstable_mode_moves_most": "H", "hydrogen": [{"nearest_O_Å": 1.214, "next_O_Å": 1.23, "between_those_O_Å": 2.43, "nearest_O's_metals": "Zn at 1.93 Å (4 O), In at 2.37 Å (6 O), In at 2.39 Å (5 O)", "Bader_charge_e": 0.62}], "atoms_within_3.5_Å_of_the_moving_H_xyz": "H 0.00 0.00 0.00; O -0.77 0.62 -0.70; O 0.79 -0.78 0.53; Zn 0.66 0.60 -1.99; O -1.07 0.18 2.36; In -2.06 -1.26 -1.36; In -0.35 -1.91 1.98; Ga 2.49 -1.33 0.21; O 0.80 2.65 1.02; O -1.60 -2.51 0.27; In -0.93 2.92 -0.05; Ga -2.65 0.66 1.43; Zn 0.13 1.70 2.63; O 2.08 1.77 -1.63; O -3.39 -0.13 -0.05", "imaginary_wavenumber_cm⁻¹": 846}, "end": {"hydrogen_is": "a hydroxyl", "hydrogen": [{"nearest_O_Å": 0.993, "next_O_Å": 1.82, "between_those_O_Å": 2.78, "nearest_O's_metals": "Ga at 1.88 Å (4 O), Zn at 2.16 Å (4 O), In at 2.44 Å (6 O)", "Bader_charge_e": 0.62}]}, "end_over_the_start_eV": {"r²SCAN": -0.18, "HSE06": -0.1, "DD-PBE0": -0.09, "HISS": -0.04, "HSE06, relaxed": -0.09}, "barrier_eV": {"r²SCAN": 0.43, "HSE06": 0.51, "DD-PBE0": 0.52, "HISS": 0.62, "HSE06, relaxed": 0.51}, "barrier's_range_across_methods": {"eV": 0.19, "percent_of_their_mean": 36}, "zero-point_change_eV": -0.15, "rates": {"100 °C": {"prefactor_THz": 1800.0, "log10_of_the_rate_per_second": {"r²SCAN": 9.4, "HSE06": 8.4, "DD-PBE0": 8.3, "HISS": 6.9, "HSE06, relaxed": 8.3}, "range_in_decades": 2.5, "H's_rate_over_D's": 3.7}, "250 °C": {"prefactor_THz": 600.0, "log10_of_the_rate_per_second": {"r²SCAN": 10.6, "HSE06": 9.9, "DD-PBE0": 9.8, "HISS": 8.8, "HSE06, relaxed": 9.8}, "range_in_decades": 1.8, "H's_rate_over_D's": 2.7}, "400 °C": {"prefactor_THz": 330.0, "log10_of_the_rate_per_second": {"r²SCAN": 11.3, "HSE06": 10.7, "DD-PBE0": 10.6, "HISS": 9.9, "HSE06, relaxed": 10.7}, "range_in_decades": 1.4, "H's_rate_over_D's": 2.3}}}]}, {"charge": "−1", "start": {"hydrogen_is": "H on metal", "hydrogen": [{"nearest_O_Å": 2.515, "its_metals": "In at 1.79 Å (4 O), In at 2.06 Å (5 O)", "Bader_charge_e": -0.43}]}, "search": "22 relaxations at neighbouring places, 11 NEBs and 19 saddles", "ionising": "It can give electrons to the conduction band, as it becomes a hydroxyl. In r²SCAN the lowest such way found has its top 0.74 eV over the start. That is only an upper bound, and has no rate, since the band lies well over its true edge at this k-point.", "hops": [{"hop": "H moves among the metals", "saddles_on_the_way": 1, "H_moves_Å": [2.33], "film's_change": {"furthest_move": "O by 2.41 Å", "move_over_0.5_Å": "5 O, 1 In and 1 Zn", "bonds_broken": "3 In–O and 2 Zn–O", "bonds_made": "2 In–O and 1 Zn–O"}, "saddle": {"its_unstable_mode_moves_most": "H", "hydrogen": [{"nearest_O_Å": 2.418, "its_metals": "In at 1.70 Å (4 O)", "Bader_charge_e": -0.31}], "atoms_within_3.5_Å_of_the_moving_H_xyz": "H 0.00 0.00 0.00; In -1.31 0.37 -1.02; Zn 1.95 -1.38 -0.27; O 2.33 0.51 -0.40; O 0.55 -2.20 0.86; O 0.17 1.49 1.91; In 1.28 2.13 0.24; O 0.64 -1.84 -1.91; O -0.19 2.74 -1.15; In -0.76 -2.82 -0.59; O -2.54 1.61 0.09; O -2.30 -1.57 -1.21; In 1.42 -1.28 2.67; O -1.41 0.24 -3.13; In -1.85 1.94 2.23", "imaginary_wavenumber_cm⁻¹": 50}, "end": {"hydrogen_is": "H on metal", "hydrogen": [{"nearest_O_Å": 2.65, "its_metals": "In at 1.76 Å (4 O)", "Bader_charge_e": -0.38}]}, "end_over_the_start_eV": {"r²SCAN": 0.37, "HSE06": 0.3, "DD-PBE0": 0.29, "HISS": 0.17, "HSE06, relaxed": 0.3}, "barrier_eV": {"r²SCAN": 0.69, "HSE06": 0.66, "DD-PBE0": 0.66, "HISS": 0.62, "HSE06, relaxed": 0.65}, "barrier's_range_across_methods": {"eV": 0.07, "percent_of_their_mean": 11}, "zero-point_change_eV": 0.02, "rates": {"100 °C": {"prefactor_THz": 0.27, "log10_of_the_rate_per_second": {"r²SCAN": 2.1, "HSE06": 2.5, "DD-PBE0": 2.5, "HISS": 3.0, "HSE06, relaxed": 2.7}, "range_in_decades": 0.9, "H's_rate_over_D's": 1.0}, "250 °C": {"prefactor_THz": 0.31, "log10_of_the_rate_per_second": {"r²SCAN": 4.8, "HSE06": 5.1, "DD-PBE0": 5.2, "HISS": 5.5, "HSE06, relaxed": 5.3}, "range_in_decades": 0.7, "H's_rate_over_D's": 1.0}, "400 °C": {"prefactor_THz": 0.33, "log10_of_the_rate_per_second": {"r²SCAN": 6.3, "HSE06": 6.6, "DD-PBE0": 6.6, "HISS": 6.9, "HSE06, relaxed": 6.7}, "range_in_decades": 0.5, "H's_rate_over_D's": 1.0}}}, {"hop": "H moves among the metals", "saddles_on_the_way": 1, "H_moves_Å": [2.8], "film's_change": {"furthest_move": "O by 1.62 Å", "move_over_0.5_Å": "5 O and 1 Zn", "bonds_broken": "3 In–O and 1 Zn–O", "bonds_made": "1 In–O and 1 Zn–O"}, "saddle": {"its_unstable_mode_moves_most": "H", "hydrogen": [{"nearest_O_Å": 2.399, "its_metals": "In at 1.77 Å (5 O)", "Bader_charge_e": -0.36}], "atoms_within_3.5_Å_of_the_moving_H_xyz": "H 0.00 0.00 0.00; In -0.79 -1.24 -0.98; O 2.04 0.69 -1.05; O -2.48 0.25 -0.24; O -0.39 -2.23 1.25; In -1.89 0.29 1.82; O -0.52 2.41 -1.14; O 1.50 0.50 2.34; Zn 1.05 -1.38 2.28; In 0.70 1.29 -2.47; O 0.80 -2.55 -1.48; In 2.86 0.99 0.82; O -0.88 2.52 1.66; O -0.79 -0.28 -3.05; Ga -2.30 1.96 -0.94; Ga 0.29 3.27 0.24; O 2.92 -1.43 0.57; In 2.69 -1.21 -1.56", "imaginary_wavenumber_cm⁻¹": 118}, "end": {"hydrogen_is": "H on metal", "hydrogen": [{"nearest_O_Å": 2.299, "its_metals": "In at 1.79 Å (5 O), In at 1.97 Å (5 O)", "Bader_charge_e": -0.43}]}, "end_over_the_start_eV": {"r²SCAN": 1.04, "HSE06": 0.98, "DD-PBE0": 0.99, "HISS": 1.07, "HSE06, relaxed": 0.95}, "barrier_eV": {"r²SCAN": 1.42, "HSE06": 1.33, "DD-PBE0": 1.33, "HISS": 1.29, "HSE06, relaxed": 1.31}, "barrier's_range_across_methods": {"eV": 0.13, "percent_of_their_mean": 10}, "zero-point_change_eV": 0.01, "rates": {"100 °C": {"prefactor_THz": 15.0, "log10_of_the_rate_per_second": {"r²SCAN": -6.0, "HSE06": -4.8, "DD-PBE0": -4.7, "HISS": -4.3, "HSE06, relaxed": -4.6}, "range_in_decades": 1.7, "H's_rate_over_D's": 1.2}, "250 °C": {"prefactor_THz": 16.0, "log10_of_the_rate_per_second": {"r²SCAN": -0.5, "HSE06": 0.4, "DD-PBE0": 0.4, "HISS": 0.7, "HSE06, relaxed": 0.6}, "range_in_decades": 1.2, "H's_rate_over_D's": 1.1}, "400 °C": {"prefactor_THz": 17.0, "log10_of_the_rate_per_second": {"r²SCAN": 2.6, "HSE06": 3.3, "DD-PBE0": 3.3, "HISS": 3.5, "HSE06, relaxed": 3.4}, "range_in_decades": 1.0, "H's_rate_over_D's": 1.1}}}]}], "note_on_the_runs": "A run of rough relaxations has up to four, with the time of all and the steps of the longest.", "run_times": ["rough r²SCAN relaxations of a search, in our DFT code, 11 runs (169 atoms): 139 to 525 s each on 8 vCPUs (AMD EPYC).", "rough r²SCAN bands, with their saddles and descents, in our DFT code, 41 runs (169 atoms): 233 to 2,740 s each on 8 vCPUs (AMD EPYC, Intel Xeon).", "r²SCAN saddle search and single point, in our DFT code, 6 runs (169 atoms): 217 to 263 s each on 8 vCPUs (AMD EPYC).", "single points in HSE06, DD-PBE0, HISS, with the search for lower states, in our DFT code, 10 runs (169 atoms): 39 to 63 s each on one H200.", "HSE06 saddle search and single point, in our DFT code, 5 runs (169 atoms): 29 to 62 s each on one H200.", "r²SCAN relaxation and single point, in our DFT code, 5 runs (169 atoms): 247 to 424 s each on 8 vCPUs (AMD EPYC, Intel Xeon).", "HSE06 relaxation and single point, in our DFT code, 5 runs (169 atoms): 23 to 35 s each on one H200.", "the whole cell's rough r²SCAN force constants, by finite differences, in our DFT code, 6 runs (169 atoms): 174 to 206 s each on one H200.", "the whole cell's rough r²SCAN force constants, by finite differences, in our DFT code (169 atoms): 229 s on one H100."]}